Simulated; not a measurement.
{"formula": "GeS", "space_group": "P2_12_12_1", "property": "effective masses", "method": {"name": "r²SCAN without spin–orbit coupling or phonons, as the bare bands' conductivity masses, averaged over each edge's carriers at 300 K", "program": "The DFT code and BoltzTraP2 26.3.1", "known_error": "In our tests against HSE06 with spin–orbit coupling, r²SCAN's mean masses were 8% off for the electrons of 12 semiconductors and 13% off for the holes of nine, which were mostly too light."}, "notes": ["A carrier's mass is the harmonic mean over directions.", "The distance to the next band is the least at one k-point, among the states within 0.1 eV of the edge.", "Coordinates of k are in the reciprocal axes of the conventional cell.", "The remaining notes are on the crystal's structure and ground state.", "The gap in r²SCAN is typically 20 to 30% too narrow, by our tests."], "structure": {"cell": {"a": 5.689, "b": 5.739, "c": 11.359}, "sites": [["Ge", "4a", 0.2309, 0.1453, 0.2509], ["Ge", "4a", 0.2343, 0.4844, 0.971], ["S", "4a", 0.1846, 0.5803, 0.2615], ["S", "4a", 0.1886, 0.8989, 0.544]], "relaxed_in": "r²SCAN", "starting_structure": "a calculated one from the Alexandria database"}, "values": {"electron_mass_mₑ": 0.36, "electron_masses_by_direction_mₑ": {"along c": 0.2, "along b": 0.46, "along a": 0.94}, "electron_density_of_states_mass_mₑ": 0.71, "effective_density_of_conduction_states_at_300_K_per_cm3": 1.5e+19, "conduction_bottom_at": "near k = (0, 0.49, 0)", "distance_to_the_next_conduction_band_eV": 0.0, "hole_mass_mₑ": 0.99, "hole_masses_by_direction_mₑ": {"along c": 0.73, "along b": 1.0, "along a": 1.5}, "hole_density_of_states_mass_mₑ": 1.6, "effective_density_of_valence_states_at_300_K_per_cm3": 5.1e+19, "valence_top_at": "near k = (0, 0.33, 0)", "distance_to_the_next_valence_band_eV": 0.0}, "measured": ["Measured on GeS (orthorhombic layered, Pnma): hole mass 1.59 m_e (along b, 77 K, ARPES).", "Measured on GeS (orthorhombic layered, Pnma): hole mass 2.44 m_e (along c, 77 K, ARPES)."], "ground_state": {"method": "r²SCAN", "program": "dft", "energy_above_hull_meV_per_atom": 95, "magnetic_order": "none"}, "notes_on_the_results": {"notes": ["The remaining notes are on the crystal's structure and ground state.", "Another structure of this formula, a measured one (COD 2107064) in space group Pnma, whose strongest bonds, judged by their lengths, form layers, lies 51 meV per atom below the crystal."]}, "run_times": {"this_property": ["r²SCAN single point with band energies, 6 runs (16 atoms, 24 k-points): from 9 s (bands at 36 k-points) to 60 s (bands at 320 k-points) on 16 vCPUs (AMD EPYC), summing to 3.5 min.", "r²SCAN single point with band energies (16 atoms, 24 k-points, bands at 2 k-points): 13 s on 4 vCPUs (AMD EPYC).", "BoltzTraP2, band interpolation and Boltzmann transport (16 atoms, 6 bands, 665 irreducible k-points): 19 s on 4 vCPUs (Intel Xeon).", "Together these used 58 vCPU-minutes."]}}